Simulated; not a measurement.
{"formula": "C5H6N2", "space_group": "P2_12_12_1", "property": "spin–orbit splittings at the band edges", "method": {"name": "r²SCAN with spin–orbit coupling", "program": "dft", "known_error": "In our tests on 11 semiconductors with no atom heavier than tellurium, r²SCAN's split-off energies were typically 5% under the measured ones (in Carrier and Wei, arXiv:cond-mat/0403409), while its gaps are usually too narrow, and its spin splittings have had only one test against measurement (Sakano et al., arXiv:1205.3005)."}, "notes": ["The bands, and so the gap, were made self-consistent with spin–orbit coupling, with no atom moved.", "Coordinates of k are in the reciprocal axes of the conventional cell.", "The remaining notes are on the crystal's structure and ground state.", "In a crystal of molecules, the gap in r²SCAN+rVV10 was typically 35 to 45% narrower than by G₀W₀ in our tests."], "structure": {"cell": {"a": 5.385, "b": 7.012, "c": 11.877}, "sites": [["C", "4a", 0.0238, 0.0422, 0.0309], ["C", "4a", 0.062, 0.6375, 0.372], ["C", "4a", 0.0777, 0.1301, 0.2255], ["C", "4a", 0.126, 0.0548, 0.6432], ["C", "4a", 0.2506, 0.9432, 0.0415], ["H", "4a", 0.0102, 0.5011, 0.639], ["H", "4a", 0.0474, 0.6326, 0.8478], ["H", "4a", 0.0111, 0.2044, 0.3], ["H", "4a", 0.173, 0.135, 0.4709], ["H", "4a", 0.2348, 0.7167, 0.3731], ["H", "4a", 0.2517, 0.6283, 0.5754], ["N", "4a", 0.1026, 0.5423, 0.5671], ["N", "4a", 0.2054, 0.9626, 0.7355]], "relaxed_in": "r²SCAN+rVV10", "starting_structure": "a measured one from the Crystallography Open Database"}, "values": {"r²SCAN_gap_without_the_coupling_eV": 3.8, "r²SCAN_gap_with_the_coupling_eV": 3.79, "valence_top_at": "near k = (0.46, 0.25, 0)", "conduction_bottom_at": "near k = (0.4, 0.21, 0)", "valence_spin_splitting_meV": 0, "conduction_spin_splitting_meV": 0}, "ground_state": {"method": "r²SCAN+rVV10", "program": "dft", "energy_above_hull_meV_per_atom": 154, "magnetic_order": "none"}, "notes_on_the_results": {"notes": ["Without the coupling, neither edge is a threefold level that lies clear of the other bands, so no split-off energy is given.", "Spins at the valence edge: the band's two branches lie within 1 meV of each other. The edge is a valley away from the k-points at which time reversal makes them meet, so it has no linear coefficient.", "Spins at the conduction edge: the band's two branches lie within 1 meV of each other. The edge is a valley away from the k-points at which time reversal makes them meet, so it has no linear coefficient.", "The remaining notes are on the crystal's structure and ground state.", "Its volume ends 6% smaller than in the measured structure from which it began. The calculation leaves out thermal and zero-point expansion."]}, "run_times": {"this_property": ["r²SCAN single point (52 atoms, 24 k-points): 18 s on 4 vCPUs (AMD EPYC).", "r²SCAN single point (52 atoms, 108 k-points): 18 s on 16 vCPUs (AMD EPYC).", "r²SCAN single point with band energies, 3 runs (52 atoms, 24 k-points): from 17 s (bands at 37 k-points) to 19 s (bands at 62 k-points) on 16 vCPUs (AMD EPYC), summing to 53 s.", "r²SCAN+SOC single point with band energies (52 atoms, 24 k-points, with a search for the band edges over many further k-points): 98 s on 16 vCPUs (AMD EPYC).", "Together these used 46 vCPU-minutes."]}}